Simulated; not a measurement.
{"formula": "YMg14Al", "space_group": "Amm2", "property": "Bader charges", "method": {"name": "r²SCAN, with Bader's analysis of the density", "program": "our DFT code", "known_error": "In our tests on over 100 crystals, our DFT code's and VASP's mean charges of an element differed by 0.01 e in the median, and by about 0.3 e at most, in perchlorates, where our DFT code's match a calculation with all the electrons."}, "notes": ["A Bader charge is not an oxidation state: in a salt it's usually smaller, and in an alloy it also counts how the atoms share the space.", "Our own script averages the atoms' charges, and gives any maximum of the density on a bond between two like atoms of a non-metal or metalloid to those atoms.", "Electrons between the atoms, as in an electride, count as an atom's unless the density has a maximum there."], "caution": "Some of these results are doubtful; see the notes after them.", "structure": {"cell": {"a": 10.246, "b": 6.298, "c": 11.316}, "sites": [["Y", "2a", 0, 0, 0], ["Mg", "2b", 0.5, 0, 0.0074], ["Mg", "2b", 0.5, 0, 0.5054], ["Mg", "4c", 0.2354, 0, 0.3488], ["Mg", "4c", 0.2573, 0, 0.8418], ["Mg", "4d", 0, 0.2439, 0.7498], ["Mg", "4e", 0.5, 0.2452, 0.2577], ["Mg", "8f", 0.2521, 0.2498, 0.5943], ["Al", "2a", 0, 0, 0.5158]], "relaxed_in": "r²SCAN", "starting_structure": "a calculated one from the Alexandria database"}, "values": {"mean_charges_e": {"Y": null, "Mg": null, "Al": -3.14}, "mean_basin_volumes_Å3": {"Y": 21.6, "Mg": 19.5, "Al": 50.1}, "electrons_outside_the_atoms_per_formula_unit": null}, "ground_state": {"method": "r²SCAN", "program": "our DFT code", "energy_above_hull_meV_per_atom": 51, "magnetic_order": "none"}, "notes_on_the_results": {"notes": ["The density has maxima away from the nuclei, whose 2.08 electrons per formula unit belong to no atom.", "Some are so faint that a small change of the density could remove them. Y has +0.96 e with them and about +0.63 without and Mg has +0.30 e with them and about +0.18 without, so these charges are not settled.", "The basins leave out 5% of the cell, where the density is under 0.001 electrons per bohr³ or belongs to no atom.", "The remaining notes are on the crystal's structure and ground state.", "Learned potentials relaxed some other structures of this formula and put them higher, and DFT didn't calculate them, so one may still be lower."]}, "run_times": {"this_property": ["Our DFT code, r²SCAN single point with Bader charges (16 atoms, 648 k-points): 37 s on 16 vCPUs (AMD EPYC)."]}}